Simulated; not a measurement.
{"formula": "Mn2CoGe", "space_group": "Imm2", "property": "magnetic ground state among collinear orders", "method": {"name": "r²SCAN", "program": "dft", "known_error": "On metals of V to Ni other than oxides and halides in our tests, it told rightly whether a magnet has a net moment or is an antiferromagnet in 82 of 96, made strong magnets' net moments 14% too large on average, and gave moments to 13 of 22 that have no magnetic order."}, "notes": ["The moments are spins alone, and a site's is that within a sphere whose radius is about 0.4 of its atom's shortest bond.", "A label such as Mn1 counts that element's sites, in the structure's order.", "r²SCAN puts the magnetic metals Cr, Fe and Co too low in energy beside many of their compounds, so one that has been made can seem unstable, most of all where that element is among its competing phases.", "r²SCAN can give a metal moments that are too large, or that the real one lacks, and can choose the wrong order.", "r²SCAN's large moments on Mn made several metals' volumes over 5% too large in our tests."], "caution": "Some of these results are doubtful; see the notes after them.", "structure": {"cell": {"a": 3.333, "b": 3.971, "c": 7.92}, "sites": [["Mn", "2a", 0, 0, 0], ["Mn", "2b", 0, 0.5, 0.2506], ["Co", "2a", 0, 0, 0.5024], ["Ge", "2b", 0, 0.5, 0.7565]], "relaxed_in": "r²SCAN", "starting_structure": "a calculated one from the Materials Project"}, "values": {"magnetic_order": "antiferromagnetic", "kind_of_order_is_decided_in_this_method": true, "net_moment_μB_per_formula_unit": 0.0, "site_moments_μB": {"Mn1": [3.5, -3.5], "Mn2": [3.4, -3.4], "Co": [1.79, -1.79], "Ge": [0.08, -0.08]}}, "measured": ["Measured on Mn2CoGe (F-43m): saturation moment per atom 0.7475 μB (polycrystal, 5 K, SQUID)."], "ground_state": {"method": "r²SCAN", "program": "dft", "energy_above_hull_meV_per_atom": 76}, "notes_on_the_results": {"notes": ["By their coarse meshes of k-points, the list's energies can be several meV off.", "The runs in the list of orders had another structure, spin state or filling of the orbitals than the ground state, so their energies don't measure the coupling of its spins.", "The crystal's relaxation began in space group F-43m with 4 atoms in the primitive cell, and didn't keep that symmetry.", "Spins are opposed in all of the Mn1–Mn2 pairs at 2.58 Å and in none of the Co–Mn1 pairs at 2.59 Å. The spins form (001) layers 2.0 Å apart, two up and two down. In the usual cubic axes of the undistorted crystal, they are (100) layers.", "This is the lowest state found from 21 collinear starts. The list's distances and energies, per Mn or Co atom, are from rougher runs with fewer k-points, on one structure from earlier in the search, far from the final one. With the two compared states relaxed and with the full k-points, this state lies 43 meV per Mn or Co atom below parallel spins. The order that is lowest in the list was relaxed too, and ended clearly higher. The list leaves out further states, from +38 up.", "This order ends lower than in the list, after a relaxation that strains the crystal by up to 27.9%.", "Parallel spins gain 67 meV per Mn or Co atom by a distortion that changes the crystal's symmetry, to which an opposed order led, and the comparison allows for that."]}}